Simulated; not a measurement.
{"formula": "Ca2Au2Zn", "space_group": "Immm", "property": "plasma frequency and Fermi velocity", "method": {"name": "r²SCAN", "program": "The DFT code and BoltzTraP2 26.3.1", "known_error": "In our tests on 28 metals, its plasma frequencies missed the measured ones by 13% in the median and were mostly too high, most of all in the magnets Fe and FeSn, at 1.7 and 2.6 times the measured."}, "notes": ["BoltzTraP2 interpolated the bands from 749 irreducible k-points. The sums over the Fermi surface are at 300 K, without spin–orbit coupling. The plasma frequency is Drude's, unscreened. All electrons are taken to have one mean free path λ, which isn't calculated. Correlations that make electrons heavier are left out."], "values": {"plasma_frequency_eV": 5.21, "rms_fermi_velocity_1e5_m_per_s": 7.77, "resistivity_times_mean_free_path_1e-16_ohm_m2": 14.8, "lowest_plasma_frequency_eV": 4.42, "highest_plasma_frequency_eV": 5.6, "resistivity_times_mean_free_path_along_best_axis_1e-16_ohm_m2": 12.9, "resistivity_times_mean_free_path_along_worst_axis_1e-16_ohm_m2": 19.1}, "structure": {"cell": {"a": 4.161, "b": 6.292, "c": 8.752}, "sites": [["Ca", "4i", 0, 0, 0.2969], ["Au", "4g", 0, 0.2675, 0], ["Zn", "2b", 0, 0.5, 0.5]], "relaxed_in": "r²SCAN", "starting_structure": "a calculated one from the Alexandria database"}, "ground_state": {"method": "r²SCAN", "program": "dft", "energy_above_hull_meV_per_atom": 47, "magnetic_order": "none"}, "notes_on_the_results": {"notes": ["The plasma frequency is 5.60 eV along a, 5.54 along b and 4.42 along c, with a root mean square of 5.21. On their own k-mesh, these sums have 0.39 states per eV and atom at the Fermi level.", "The resistivity times λ is 12.9 × 10⁻¹⁶ Ω m² along a, 13.6 along b and 19.1 along c, with a harmonic mean of 14.8."]}, "run_times": {"this_property": ["r²SCAN single point with band energies, 2 runs (5 atoms, 576 k-points): 34 s (bands at 298 k-points) and 35 s (bands at 112 k-points) on 4 vCPUs (Intel Xeon).", "r²SCAN single point with band energies, 3 runs (5 atoms, 576 k-points): from 13 s (bands at 749 k-points) to 23 s (bands at 320 k-points) on 16 vCPUs (Intel Xeon), summing to 53 s.", "BoltzTraP2, band interpolation and Boltzmann transport, 3 runs (5 atoms, 4 bands): from 9 s (298 irreducible k-points) to 14 s (749 irreducible k-points) on 4 vCPUs (Intel Xeon), summing to 33 s.", "Together these used 21 vCPU-minutes."]}}